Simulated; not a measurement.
{"formula": "ScMg2Au", "space_group": "P4mm", "property": "optical response and colour of a metal", "method": {"name": "r²SCAN", "program": "dft", "known_error": "In our tests on 21 metals, its reflectance near 633 nm missed the measured one by 4 percentage points in the median, but by 19 to 28 in copper, TiN and AuAl₂, and in an earlier test by 38 in VN."}, "notes": ["The spectrum is that of independent particles, without local fields or spin–orbit coupling. The free electrons' damping isn't calculated, but taken as 0.1 eV. The transitions between bands are smeared by 0.1 eV, and their lifetimes, which would smooth peaks and dips, are left out.", "A reflectance is a flat surface's at normal incidence, and the colour is that of its mirror reflection in daylight. They and ε are means over polarisations. The film is free-standing and has that mean ε, and the sunlight is AM1.5G. The sphere is far smaller than the wavelength, and a value for a range is a mean over photon energy.", "r²SCAN puts the filled d bands of Au too high, so any transitions from them begin too low, in a true metal by some tenths of an eV.", "The lowest plasmon is taken as the first energy at which ε₁ rises through zero with an ε₂ under 2, or under 5 if that zero is sharp. The strongest peak of energy loss can lie far higher. Over 8 eV ε₁ often grazes zero, so the plasmon can be many eV wide, and another zero could have counted. Its energy hasn't been tested against measurement."], "structure": {"cell": {"a": 3.45, "c": 6.875}, "sites": [["Sc", "1a", 0, 0, 0], ["Mg", "1a", 0, 0, 0.4472], ["Mg", "1b", 0.5, 0.5, 0.7103], ["Au", "1b", 0.5, 0.5, 0.2148]], "relaxed_in": "r²SCAN", "starting_structure": "a calculated one from the Alexandria database"}, "values": {"unscreened_plasma_energy_of_free_electrons_eV": 4.74, "polarisation_of_plasmon_and_onset": "none, as they are those of the mean ε", "lowest_plasmon_eV": 11.79, "interband_onset_eV": null, "reflectance_percent": {"450 nm": 56, "550 nm": 58, "633 nm": 66, "650 nm": 67}, "permittivity_at_633_nm": {"ε1": -11, "ε2": 18}, "interband_ε2": {"0.5 eV": 44, "0.75 eV": 37, "1 eV": 37, "1.25 eV": 31, "1.5 eV": 29, "2 eV": 17, "3 eV": 12, "5 eV": 3.7}, "plasmonic_quality_−ε1/ε2_at_633_nm": 0.61, "colour_CIELAB": {"L*": 82, "a*": 4, "b*": 3, "C*": 5}, "sunlight_absorbed_by_an_opaque_piece_percent": 36, "daylight_through_a_10_nm_film_percent": 27, "width_of_hyperbolic_range_eV": 0.0, "absorption_of_a_small_sphere_in_water_um2_per_um3": {"400 to 700 nm": 18, "700 to 1350 nm": 4.6}, "mean_interband_ε2_from_800_to_2500_nm": 36}, "ground_state": {"method": "r²SCAN", "program": "dft", "energy_above_hull_meV_per_atom": 86, "magnetic_order": "none"}, "notes_on_the_results": {"notes": ["The free electrons' plasma energy is 4.74 eV (4.7 across c and 4.8 along c). With the transitions between bands, the lowest plasmon lies at 11.79 eV, where the mean ε₁ rises through zero and ε₂, with the free electrons' part, is 0.56.", "Up to 8 eV, the mean ε₂ of the transitions between bands has a local peak of 45 at 0.5 eV. It is already over 1 at 0.3 eV, the lowest energy that is looked at, so no onset is given. A clear window, in which it stays under 1 just above the plasmon, is looked for only where the plasmon lies under 5 eV.", "At 633 nm, depending on the polarisation, it reflects 67% across c and 65% along c, a contrast of 2 points.", "Between 0.5 and 5 eV, a small sphere of it in water absorbs with its most prominent peak at 3.41 eV, where its cross-section for each volume is 47 μm² per μm³ and ε is −3.2 + 6.9i for the polarisation that absorbs most. By 5 eV that cross-section has risen further, to 137. The sphere's plasmon needs ε₁ near −3.5 and a small ε₂."]}, "run_times": {"this_property": ["r²SCAN single point with independent-particle optics (4 atoms, 810 k-points, 405-point k-mesh for the optics, 57 bands, k·p interpolation between the k-points): 47 s on 4 vCPUs (Intel Xeon)."]}}